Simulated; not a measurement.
{"formula": "PrErH2Cl4", "space_group": "P-6m2", "property": "point defect", "of": {"defect": "Er vacancy"}, "method": {"name": "HSE06 supercell at one k-point, with the atoms held where r²SCAN+rVV10 left them after a search in PBEsol, and corrected for its size", "program": "VASP 6.6.1, with our DFT code for the band gap and the permittivities, and pydefect 0.10.1 for the correction"}, "notes": ["Charges from +1 to −3 were calculated, in a supercell of 56 atoms whose images lie 10.1 Å apart. There, at one mean-value k-point, away from Γ, VASP relaxed 37 defect structures with PBEsol, and then, with r²SCAN+rVV10, the best at each charge that the defect held. A relaxation stops, often at its first step in the second functional, once it is predicted to gain under 4 meV more in the first or 8 meV in the second, and that gain is counted. One that runs out of steps may have up to 50 meV left. The size correction (after Kumagai and Oba) uses a static permittivity of 3.8 to 8.7 by axis.", "Only the nearest neighbours are listed, so longer bonds may be left out.", "The remaining notes are on the crystal's structure and ground state.", "Pr and Er are calculated as trivalent, with their 4f electrons held in the core, so those moments and levels are left out. Their PAW files are pslibrary's, regenerated with an added f projector that was set by agreement with VASP.", "The gap in r²SCAN+rVV10 is usually too narrow, but the 4f levels that are left out, above all Pr's and Tb's, can really lie inside a wide gap, and make the real one narrower still."], "caution": "Some of these results are doubtful; see the notes after them.", "values": {"host_band_gap_eV": 5.0, "stable_charges": [1, -1], "further_charges_may_be_stable": true, "transition_levels": [{"charges": "+1/-1", "above_valence_band_eV": 2.43, "below_conduction_band_eV": 2.57}]}, "structure": {"cell": {"a": 3.813, "c": 12.943}, "sites": [["Pr", "1a", 0, 0, 0], ["Er", "1b", 0, 0, 0.5], ["H", "1c", "1/3", "2/3", 0], ["H", "1f", "2/3", "1/3", 0.5], ["Cl", "2h", "1/3", "2/3", 0.3691], ["Cl", "2i", "2/3", "1/3", 0.1424]], "relaxed_in": "r²SCAN+rVV10", "starting_structure": "a calculated one from the Open Quantum Materials Database"}, "ground_state": {"method": "r²SCAN+rVV10", "program": "our DFT code", "energy_above_hull_meV_per_atom": 31, "magnetic_order_without_4f_moments": "none"}, "notes_on_the_results": {"notes": ["VASP then ran HSE06 on five of the defect's structures and on the perfect cell, with the atoms held. Those are the states that were stable in r²SCAN or might become so, and the hybrid hasn't tested any other charge. The valence-band top is the perfect cell's highest level, moved by r²SCAN's step from its k-point to the true top, and the gap of 5.0 eV is HSE06's by our DFT code. The 4f electrons of Pr and Er are held in the core, so any band edge, level or trapping that they would bring is left out.", "As the Fermi level rises through the gap, the defect's charge goes from +1 to −1. (+1/−1) lies 2.43 eV above the valence-band top and 2.57 eV below the conduction-band bottom. It takes more than one electron at once (negative U), and there the charge 0 lies 0.69 eV higher.", "Counting from the valence-band top, the study from r²SCAN+rVV10's energies, in the same gap, has (+1/−1) at 2.33 eV.", "At a charge of −1, one H atom nearby moves 3.3 Å, into the empty site, and then has 1 H at 0.78 Å. At a charge of +1, one H atom nearby moves 3.3 Å, and then has 2 Cl at 1.43 to 1.73 Å, while 2 other H atoms move 2.1 to 2.4 Å towards the site, and 4 atoms have between them formed 1 H–H bond of 0.76 Å and 1 Cl–H bond of 1.43 Å.", "At a charge of −1 or above, the vacancy's holes can bond the anions around it in many ways. So further starting structures brought those anions together, or moved one towards the empty site. The most promising new structures, if any, were also relaxed in r²SCAN+rVV10, and count where it finds them clearly lower. A still lower one isn't ruled out. Not every starting structure settled in the search for a distortion that traps a hole at a charge of −3, so a lower state at a charge of −2 may have been missed.", "The study in r²SCAN has these doubts, which the hybrid hasn't tested. With the Fermi level at the conduction-band bottom, Pr on Er's site and a distant vacancy of Pr together cost 0.6 eV less, so there this vacancy may turn into such a pair.", "HSE06 often makes so wide a gap too narrow, by a few tenths of an eV or, in the widest, by over 2 eV, so levels may lie further from one edge or both than is given, and one just inside the true gap may be missed."], "on_the_method": {"known_error": "This sort of defect wasn't checked systematically, but donors' levels deeper than 0.1 eV were 0.3 eV from measured ones on average, and anion vacancies' 0.5 eV."}}, "run_times": {"this_property": ["Our DFT code, r²SCAN single point, 2 runs (8 atoms): 4 s (72 k-points) and 5 s (300 k-points) on 4 vCPUs (AMD EPYC).", "Our DFT code, r²SCAN single point with band energies, 3 runs (8 atoms): from 8 s (72 k-points, bands at 8 k-points) to 15 s (72 k-points, bands at 64 k-points) on 4 vCPUs (Intel Xeon), summing to 31 s.", "Our DFT code, HSE06 single point with band energies (8 atoms, 50 k-points, bands at 1 k-point): 13 s on 16 vCPUs (AMD EPYC).", "Our DFT code, r²SCAN DFPT Γ-point phonons, permittivity and Born charges with their ground state (8 atoms, 72 k-points, 72-point k-mesh for the field's response in a reduced basis, 200-point k-mesh for the sum of the electric susceptibility): 1.7 min on 4 vCPUs (AMD EPYC).", "pydefect, finite-size charge corrections, 62 runs: 2 to 6 s each on 4 vCPUs, summing to 2.6 min.", "Its runs, timed or not, include those on the perfect crystal, and the semilocal search for the defect's structures."]}}